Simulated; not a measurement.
{"formula": "Sr3GeO", "space_group": "Imma", "property": "electric field gradients and quadrupole couplings", "method": {"name": "r²SCAN+rVV10", "program": "dft", "known_error": "In our tests on 74 crystals, 83 quadrupole couplings of various elements lay typically 10% from the measured ones, and within 25% four times in five, though small ones can be far off."}, "notes": ["The gradients are for atoms at rest. Vzz is the tensor's principal value of largest size. A coupling is the size of eQVzz/h, for the isotope's tabulated quadrupole moment Q (Stone, IAEA, INDC(NDS)-0833, 2021). A site's number counts its element's sites in the structure's order.", "The remaining notes are on the crystal's structure and ground state.", "A measured crystal that otherwise matches it is reported with a distortion to a lower symmetry, which the calculated one lacks."], "caution": "Some of these results are doubtful; see the notes after them.", "values": {"sites": {"Sr1": {"Vzz_1e21_V_per_m2": -6.77, "asymmetry": 0.07, "isotope": "87Sr", "quadrupole_coupling_size_MHz": 49.9, "highest_NQR_line_MHz": 8.32}, "Sr2": {"Vzz_1e21_V_per_m2": -7.77, "asymmetry": 0.03, "isotope": "87Sr", "quadrupole_coupling_size_MHz": 57.3, "highest_NQR_line_MHz": 9.55}, "Ge": {"Vzz_1e21_V_per_m2": -0.6, "asymmetry": 0.89, "isotope": "73Ge", "quadrupole_coupling_size_MHz": 2.82, "highest_NQR_line_MHz": 0.439}, "O": {"Vzz_1e21_V_per_m2": 0.27, "asymmetry": 0.32, "Vzz_axis": "at 80° to its shortest bond (to Sr)", "isotope": "17O", "quadrupole_coupling_size_MHz": 0.165, "highest_NQR_line_MHz": 0.048}}}, "structure": {"cell": {"a": 7.086, "b": 10.046, "c": 7.129}, "sites": [["Sr", "4e", 0, 0.25, 0.061], ["Sr", "8g", 0.25, 0.5316, 0.25], ["Ge", "4e", 0, 0.25, 0.5044], ["O", "4a", 0, 0, 0]], "relaxed_in": "r²SCAN+rVV10", "starting_structure": "a guess, made by putting other elements into another crystal's structure, and relaxing or resizing it with learned potentials"}, "ground_state": {"method": "r²SCAN+rVV10", "program": "dft", "energy_above_hull_meV_per_atom": 0, "magnetic_order": "none"}, "notes_on_the_results": {"notes": ["By Löwdin's projections, O's p orbital along the axis of Vzz holds 1.66 electrons, and the two across it 1.67 each on average. These counts move charge from anions to cations, so they compare only between sites with like neighbours, and to about 0.03 electron. In our tests an imbalance of under 0.2 electron followed the gradient poorly.", "Where the asymmetry is near 1, Vzz's sign and axis say little.", "The remaining notes are on the crystal's structure and ground state.", "In r²SCAN+rVV10, a gap as narrow as this crystal's is often half the real one, or less."]}, "run_times": {"this_property": ["r²SCAN+rVV10 single point with electric field gradients (10 atoms, 144 k-points): 16 s on 4 vCPUs (AMD EPYC).", "r²SCAN+rVV10 single point (10 atoms, 144 k-points): 22 s on 4 vCPUs (AMD EPYC).", "Together these used 2.5 vCPU-minutes."]}}